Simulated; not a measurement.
{"formula": "Cu2SiS3", "space_group": "Cc", "property": "point defect", "of": {"defect": "interstitial S"}, "method": {"name": "r²SCAN supercell at one k-point, searched from several starting structures in PBEsol, corrected for its size, and set against HSE06's band edges", "program": "VASP 6.6.1, with our DFT code for the band edges and the permittivity, and pydefect 0.10.1 for the correction", "known_error": "This sort of defect wasn't checked systematically, but donors' levels deeper than 0.1 eV were 0.4 eV from measured ones on average, and anion vacancies' 0.6 eV; formation energies were 0.5 eV off for Schottky and Frenkel pairs, nearly all in halides, and a like calculation of neutral oxygen vacancies was 0.8 eV off."}, "notes": ["Charges from 0 to −2 were calculated, in a supercell of 48 atoms whose images lie 9.6 Å apart. There, at one mean-value k-point, away from Γ, VASP relaxed nine defect structures with PBEsol, and then, with r²SCAN, the best at each charge that the defect held. A relaxation stops, often at its first step in the second functional, once it is predicted to gain under 4 meV more in the first or 8 meV in the second, and that gain is counted. One that runs out of steps may have up to 50 meV left. The size correction (after Kumagai and Oba) uses a static permittivity of 9.0 to 10.7 by axis.", "Each charge's spin was chosen in PBEsol, at a k-point that splits degenerate levels, so a higher one may be the true one. Only its likeliest places were calculated, so a lower one may have been missed. Only the nearest neighbours are listed, so longer bonds may be left out. HSE06 often makes so wide a gap too narrow, by a few tenths of an eV or, in the widest, by over 2 eV, so levels may lie further from one edge or both than is given, and one just inside the true gap may be missed. The edges' error also passes into the formation energies of charged states, and of those with a shallow or localised carrier.", "The remaining notes are on the crystal's structure and ground state.", "r²SCAN puts Cu's and Ag's filled d levels too high, so such a compound's gap is typically 0.6 to 1.1 eV too narrow, and can close."], "caution": "Some of these results are doubtful; see the notes after them.", "structure": {"cell": {"a": 6.308, "b": 11.103, "c": 6.288, "beta": 108.32}, "sites": [["Cu", "4a", 0, 0.0875, 0], ["Cu", "4a", 0, 0.2549, 0.4969], ["Si", "4a", 0.0215, 0.4152, 0.0197], ["S", "4a", 0.3716, 0.4158, 0.1168], ["S", "4a", 0.3821, 0.2387, 0.6171], ["S", "4a", 0.387, 0.0758, 0.1442]], "relaxed_in": "r²SCAN", "starting_structure": "a calculated one from the Materials Project"}, "values": {"host_band_gap_eV": 2.46, "stable_charges": [0, -2], "further_charges_may_be_stable": true, "transition_levels": [{"charges": "0/-2", "above_valence_band_eV": 1.85, "below_conduction_band_eV": 0.6}], "formation_energy_with_fermi_level_at_valence_band_top_eV": {"0": 3.1, "-1": 5.04, "-2": 6.81}, "formation_energy_with_fermi_level_in_mid_gap_eV": 3.1, "growth_for_these_energies": {"favours_the_defect": "most", "chemical_potentials_from_elements_at_0_K_eV": {"S": -1.0}, "in_equilibrium_with": ["the phases into which the crystal would decompose, in its place", "solid SiS₂ from the Materials Project", "solid Cu₅Si₂S₇ (structure by analogy)"]}, "capture_of_a_carrier": {"charge_before": -2, "captures": "hole", "zero_phonon_line_eV": 1.77, "relaxation_energy_eV": 0.26, "mean_phonon_energy_meV": 33, "huang_rhys_factor": 7.8, "classical_barrier_to_nonradiative_capture_eV": 2.24, "emission_peak_if_radiative_eV": 1.52, "emission_width_at_300_K_eV": 0.29}}, "ground_state": {"method": "r²SCAN", "program": "our DFT code", "energy_above_hull_meV_per_atom": 6, "magnetic_order": "none"}, "notes_on_the_results": {"notes": ["Aligned by the mean electrostatic potential, HSE06's valence-band top lies 0.72 eV below r²SCAN's, and its conduction-band bottom 0.11 eV above r²SCAN's, whose gap is 1.63 eV with the supercell's settings. Unless it is said below, a deep level stays put while those edges move, so its depth changes by that edge's shift.", "The level (0/−2) takes more than one electron at once, but there the charge −1 lies 0.08 eV higher, so near that a negative U isn't shown.", "At a charge of −2, it has 1 Si at 2.10 Å and 2 Cu at 2.24 Å, and one S atom has moved 0.8 Å away from it. At a charge of 0, it has 1 S at 2.03 Å and 1 Si at 2.10 Å, and one S atom has moved 0.8 Å away from it.", "These energies put the crystal 6 meV per atom above its competing phases of other formulas, which is within the functional's error, so it is taken as level with them, which narrows the chemical potentials' range or fixes them. From its element at 0 K, whatever else that would form, it costs 1.00 eV less.", "At a charge of −2 the defect can capture a hole from the valence-band top, which frees 1.77 eV. The atoms then move, by 2.9 amu^½ Å in mass-weighted distance, and give 0.26 eV to phonons, so the emission peaks at 1.52 eV. Of that relaxation, 0.04 eV is the correction for the cell's size, mostly for the ions' polarisation beyond it. The motion and its forces are only those within the cell. By the forces that set off that motion, the phonons' mean energy is 33 meV, and so the Huang–Rhys factor is 7.8. That makes the band 0.22 eV wide at half its height in the cold, and 0.29 eV at 300 K. The two states' parabolas cross 2.2 eV up, which is the classical barrier to capture without light. Any error in HSE06's gap passes into these energies. This capture is at the level (−1/−2), 1.77 eV above the valence-band top and 0.68 eV below the conduction-band bottom. That isn't among the levels above, since the state at a charge of −1 misses being stable by 0.08 eV where it comes nearest. In that state, with one unpaired electron and 72% of the atoms' spin on two S and two Cu, it has 1 Si at 2.10 Å and 2 Cu at 2.23 to 2.27 Å, and one S atom has moved 0.8 Å away from it. Stiff modes rule the phonons' mean energy, so the Huang–Rhys factor is a lower bound. In our tests in GaN, this method's emission peaks were 0.15 to 0.9 eV too low.", "No run was made at a positive charge, since the search stops where PBEsol shows no level of the defect's own for more holes, so such a state isn't ruled out.", "These further numbers aren't settled. At a charge of −1 the search for a trapped hole found one that is bound by 1.39 eV, but only 24% of it lies on its leading atom. The distortion that traps the hole costs 0.23 eV, so that its light would peak at 0.83 eV."]}, "run_times": {"this_property": ["Our DFT code, r²SCAN single point (12 atoms, 45 k-points): 6 s on 4 vCPUs (AMD EPYC 9R45).", "Our DFT code, HSE06 single point with band energies (12 atoms, 45 k-points, bands at 4 k-points): 86 s on 16 vCPUs (AMD EPYC).", "Our DFT code, r²SCAN single point with band energies (12 atoms, 108 k-points, bands at 4 k-points): 20 s on 4 vCPUs (AMD EPYC).", "Our DFT code, r²SCAN DFPT Γ-point phonons, permittivity and Born charges with their ground state (12 atoms, 80 k-points, further k-points of its own for the field's response): 86 s on 16 vCPUs (AMD EPYC).", "pydefect, finite-size charge corrections, 13 runs: 2 to 5 s each on 4 vCPUs (AMD EPYC), summing to 39 s.", "Its runs, timed or not, include those on the perfect crystal, and any on an element, but not those behind its hull of competing phases."]}}